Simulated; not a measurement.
{"formula": "Rb2TlVSe4", "space_group": "I-42m", "property": "band gap", "method": {"name": "HSE06, without phonons or spin–orbit coupling, but for the values that name the coupling", "program": "dft", "known_error": "We have no test on such crystals, and in our tests on other compounds of early transition metals HSE06 was usually wider than the measured gap, mostly an edge of absorption, by 0.4 to 1.0 eV."}, "notes": ["The change that spin–orbit coupling makes to the gap is from HSE06 made self-consistent with it.", "Coordinates of k are in the reciprocal axes of the conventional cell."], "structure": {"cell": {"a": 8.121, "c": 7.676}, "sites": [["Rb", "4c", 0, 0.5, 0], ["Tl", "2a", 0, 0, 0], ["V", "2b", 0, 0, 0.5], ["Se", "8i", 0.1582, 0.1582, 0.3187]], "relaxed_in": "r²SCAN+rVV10", "starting_structure": "a calculated one from the Open Quantum Materials Database"}, "values": {"band_gap_eV": 2.23, "gap_type": "indirect", "valence_top_at": "zone-boundary point k = (0.5, 0, 0.5)", "conduction_bottom_at": "zone-boundary point k = (1, 0, 0)", "least_direct_gap_eV": 2.32, "least_direct_gap_at": "zone-boundary point k = (0.5, 0, 0.5)", "band_gap_with_spin_orbit_eV": 2.21, "least_direct_gap_with_spin_orbit_eV": 2.28}, "ground_state": {"method": "r²SCAN+rVV10", "program": "dft", "energy_above_hull_meV_per_atom": 26, "band_gap_eV": 1.57, "band_gap_with_spin_orbit_eV": 1.55, "magnetic_order": "none"}, "run_times": {"this_property": ["HSE06 single point (8 atoms, 32 k-points): 21 s on 16 vCPUs (Intel Xeon).", "HSE06 single point with band energies (8 atoms, 3×3×3 k-mesh, bands at 2 k-points): 22 s on 16 vCPUs (Intel Xeon).", "HSE06+SOC single point with band energies (8 atoms, 3×3×3 k-mesh, bands at 2 k-points): 3.4 min on 16 vCPUs (Intel Xeon).", "Together these used 66 vCPU-minutes."]}}